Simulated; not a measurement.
{"formula": "Sc2Mg2IrIn6", "space_group": "P4/mmm", "property": "electric field gradients and quadrupole couplings", "method": {"name": "r²SCAN", "program": "dft", "known_error": "In our tests on 74 crystals, 83 quadrupole couplings of various elements lay typically 10% from the measured ones, and within 25% four times in five, though small ones can be far off."}, "notes": ["Spin–orbit coupling is left out, which can move the gradients at and beside Ir and In. In our tests it moved some heavy elements' by next to nothing, and Bi's in Bi₂Se₃ by over half."], "caution": "Some of these results are doubtful; see the notes after them.", "structure": {"cell": {"a": 4.551, "c": 11.537}, "sites": [["Sc", "2g", 0, 0, 0.3088], ["Mg", "2h", 0.5, 0.5, 0.3179], ["Ir", "1a", 0, 0, 0], ["In", "2e", 0, 0.5, 0.5], ["In", "4i", 0, 0.5, 0.1319]], "relaxed_in": "r²SCAN", "starting_structure": "a calculated one, made by putting other elements into a structure from the Materials Project or the Crystallography Open Database and relaxing it with the learned potential PET-OMat"}, "values": {"sites": null}, "ground_state": {"method": "r²SCAN", "program": "dft", "energy_above_hull_meV_per_atom": 18, "magnetic_order": "none"}, "notes_on_the_results": {"notes": ["The gradients are for atoms at rest. Vzz is the tensor's principal value of largest size, in 10²¹ V/m², and η its asymmetry. C_Q is the size of eQVzz/h, for ¹⁹¹Ir, which has spin 3/2 and Q = +816 mb (Stone, IAEA, INDC(NDS)-0833, 2021). A site's number counts its element's sites in the structure's order. None is given as a value, since a gradient at Ir didn't settle.", "The gradient at Ir didn't settle, since its Vzz of about +1.12 changes by 0.35 on a coarser mesh of k-points.", "Vzz at other sites: Sc −0.38, Mg +0.62, In1 −9.43 (with η = 0.95, so of unsure sign), In2 +21.5.", "At another element's site that isn't called unsure, a coarser mesh of k-points may change the gradient by up to a quarter, or by 0.04 × 10²¹ V/m² where it is small."]}, "run_times": {"this_property": ["r²SCAN single point with electric field gradients (11 atoms, 768 k-points, 800 eV cutoff): 38 s on 16 vCPUs (AMD EPYC).", "r²SCAN single point with electric field gradients (11 atoms, 384 k-points, 800 eV cutoff): 51 s on 4 vCPUs (AMD EPYC).", "Together these used 14 vCPU-minutes."]}}